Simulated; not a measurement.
{"material": "PtTeS on GaSe", "family": "stacked monolayers of unlike semiconductors", "design": {"first": "GaSe", "second": "PtTeS"}, "what": "The band offsets of one monolayer on another. The barrier for an electron is the second sheet's conduction edge less the first's, and for a hole the first's valence edge less the second's. Where a sheet's two faces are of different elements, the one named last faces the other sheet. A polar sheet's free structure may be given either way up. No sheet's stability was tested. Structures are Cartesian, in Å.", "method": "Each free sheet is relaxed in r²SCAN+rVV10 within its structure type, after a rough relaxation in PBEsol. Its band edges against the vacuum are HSE06's, with r²SCAN's shift by spin–orbit coupling. A slightly strained common cell, relaxed in r²SCAN+rVV10, adds the dipole that joining makes. It stands for a twisted or incommensurate stack, on which the spacing and binding depend. The sheets' mixing of states and screening of each other are left out, as are excitons, and an alloy is one ordered cell. All is in VASP, without spin polarisation.", "check_against_measurements": {"summary": "No barrier for electrons was scored against a measurement in this family. Five between dichalcogenides of Mo, W or Pt were missed by 0.07 eV on average (Baranowski 2017, Li 2021, Catanzaro 2023, Zhao 2024, Zhang 2025). The one that was found for another sheet, from MoS₂ into BN, is converted from two measurements for holes that disagree (Xing 2020, Huberich 2026), and the calculation is 1.3 eV under their mean. The barrier for holes failed its check, mostly through doubtful measurements that it missed by up to 2.8 eV, as from WSe₂ into SnS₂ (Zribi 2019). It was 0.4 to 0.5 eV too small into BN from three dichalcogenides (Ulstrup 2019, Sushko 2020, Magorrian 2022), and 0.4 too large from MoSe₂ into PbI₂ (Xiao 2020). From WS₂ into GaS it is 0.97 eV, against 0.58 for stoichiometric GaS and 0.92 for a sulphur-poor film (Lu 2021). The least change below is a guess from those misses. No binding energy was checked.", "properties": {"barrier for electrons": {"bar": "unchecked", "least_change_taken_as_resolved": "0.6 eV"}}, "failed": {"barrier for holes": "an error in a change of 1.12 eV, against a bar of 0.35 and 1.07 for predicting no change, mostly through three doubtful measurements among nine"}}, "caution": "Some of these results are doubtful; see the notes after them.", "first": {"name": "GaSe", "formula": "GaSe", "structure_type": "like GaSe, with pairs of bonded cations", "edges_against_the_facing_vacuum_eV": {"r2SCAN": {"valence": -6.069, "conduction": -3.491}, "HSE06": {"valence": -6.356, "conduction": -3.353}, "HSE06_with_spin_orbit_shift": {"valence": -6.333, "conduction": -3.35}}, "edges_in_this_cell's_zone": ["0.28 Å⁻¹ from Γ", "Γ"], "gap_eV": 2.983, "least_direct_gap_eV": 3.05, "vacuum_rise_from_far_to_facing_side_eV": 0.0, "before_relaxing": {"symbols": ["Se", "Ga", "Ga", "Se"], "cell": [[3.7268, 0.0, 0.0], [-1.8634, 3.227503, 0.0], [0.0, 0.0, 18.655148]], "positions": [[0.0, 2.151669, 7.0], [0.0, 0.0, 8.107574], [0.0, 0.0, 10.547574], [0.0, 2.151669, 11.655148]]}, "relaxed": {"symbols": ["Se", "Ga", "Ga", "Se"], "cell": [[3.751026, 0.0, 0.0], [-1.875513, 3.248484, 0.0], [0.0, 0.0, 18.760122]], "positions": [[-0.0, 2.165656, 7.0], [-0.0, 0.0, 8.164081], [-0.0, 0.0, 10.596041], [-0.0, 2.165656, 11.760122]]}}, "second": {"name": "PtTeS", "formula": "PtTeS", "structure_type": "octahedra, like CdI₂", "edges_against_the_facing_vacuum_eV": {"r2SCAN": {"valence": -6.576, "conduction": -5.498}, "HSE06": {"valence": -6.78, "conduction": -5.339}, "HSE06_with_spin_orbit_shift": {"valence": -6.597, "conduction": -5.367}}, "edges_in_this_cell's_zone": ["Γ", "K"], "gap_eV": 1.23, "least_direct_gap_eV": 1.786, "vacuum_rise_from_far_to_facing_side_eV": 1.621, "before_relaxing": {"symbols": ["S", "Pt", "Te"], "cell": [[3.4463, 0.0, 0.0], [-1.72315, 2.984583, 0.0], [0.0, 0.0, 17.243592]], "positions": [[-0.0, 1.989722, 7.0], [0.0, 0.0, 8.359818], [1.72315, 0.994861, 10.243592]]}, "relaxed": {"symbols": ["S", "Pt", "Te"], "cell": [[3.755893, 0.0, 0.0], [-1.877947, 3.252699, 0.0], [0.0, 0.0, 16.6527]], "positions": [[-0.0, 2.168466, 7.0], [-0.0, 0.0, 8.208981], [1.877947, 1.084233, 9.6527]]}}, "alignment": "type II, with electrons in PtTeS and holes in GaSe, 1.21 eV apart", "barriers_from_first_into_second_eV": {"electron": -1.769, "hole": 0.015}, "stack": {"principal_strains": [[0.0006, 0.0006], [-0.0006, -0.0006]], "spacing_A": 3.37, "rigid_binding_meV_per_A2": 13.83, "rise_of_second_sheet_by_the_dipole_eV": 0.249, "before_relaxing": {"symbols": ["Se", "Ga", "Ga", "Se", "Se", "Ga", "Ga", "Se", "Se", "Ga", "Ga", "Se", "Se", "Ga", "Ga", "Se", "Se", "Ga", "Ga", "Se", "Se", "Ga", "Ga", "Se", "Se", "Ga", "Ga", "Se", "S", "Pt", "Te", "S", "Pt", "Te", "S", "Pt", "Te", "S", "Pt", "Te", "S", "Pt", "Te", "S", "Pt", "Te", "S", "Pt", "Te"], "cell": [[9.930723, 0.0, 0.0], [-4.965361, 8.600258, 0.0], [0.0, 0.0, 24.751822]], "positions": [[4.256024, 0.819072, 7.0], [6.384036, 1.228608, 8.164081], [6.384036, 1.228608, 10.596041], [4.256024, 0.819072, 11.760122], [3.546687, 4.504897, 7.0], [5.674699, 4.914433, 8.164081], [5.674699, 4.914433, 10.596041], [3.546687, 4.504897, 11.760122], [0.709337, 2.047681, 7.0], [2.837349, 2.457217, 8.164081], [2.837349, 2.457217, 10.596041], [0.709337, 2.047681, 11.760122], [2.83735, 8.190722, 7.0], [0.0, 0.0, 8.164081], [0.0, 0.0, 10.596041], [2.83735, 8.190722, 11.760122], [0.0, 5.733506, 7.0], [2.128012, 6.143042, 8.164081], [2.128012, 6.143042, 10.596041], [0.0, 5.733506, 11.760122], [7.093373, 3.276289, 7.0], [-0.709337, 3.685825, 8.164081], [-0.709337, 3.685825, 10.596041], [7.093373, 3.276289, 11.760122], [-3.546686, 6.962114, 7.0], [-1.418674, 7.37165, 8.164081], [-1.418674, 7.37165, 10.596041], [-3.546686, 6.962114, 11.760122], [5.984698, 0.989072, 15.099122], [7.403373, 2.627217, 16.308103], [5.275361, 3.036753, 17.751822], [3.147349, 3.446289, 15.099122], [4.566024, 5.084433, 16.308103], [2.438012, 5.49397, 17.751822], [-2.527349, 8.360723, 15.099122], [3.856687, 1.398608, 16.308103], [1.728674, 1.808145, 17.751822], [0.31, 5.903506, 15.099122], [1.728675, 7.54165, 16.308103], [-0.399338, 7.951187, 17.751822], [-0.399337, 2.217681, 15.099122], [1.019337, 3.855825, 16.308103], [-1.108675, 4.265362, 17.751822], [3.856687, 7.132114, 15.099122], [0.31, 0.17, 16.308103], [8.11271, 0.579537, 17.751822], [6.694036, 4.674898, 15.099122], [-1.818012, 6.313042, 16.308103], [5.984698, 6.722578, 17.751822]]}, "relaxed": {"symbols": ["Se", "Ga", "Ga", "Se", "Se", "Ga", "Ga", "Se", "Se", "Ga", "Ga", "Se", "Se", "Ga", "Ga", "Se", "Se", "Ga", "Ga", "Se", "Se", "Ga", "Ga", "Se", "Se", "Ga", "Ga", "Se", "S", "Pt", "Te", "S", "Pt", "Te", "S", "Pt", "Te", "S", "Pt", "Te", "S", "Pt", "Te", "S", "Pt", "Te", "S", "Pt", "Te"], "cell": [[9.930723, 0.0, 0.0], [-4.965361, 8.600258, 0.0], [0.0, 0.0, 24.790133]], "positions": [[4.256467, 0.818264, 7.0], [6.383521, 1.231315, 8.16628], [6.383428, 1.230713, 10.600134], [4.255388, 0.819132, 11.766076], [3.54603, 4.505309, 7.000927], [5.67305, 4.912919, 8.165892], [5.674179, 4.91436, 10.6005], [3.548206, 4.510901, 11.758255], [0.709957, 2.047238, 7.001971], [2.840694, 2.456165, 8.165727], [2.840718, 2.455391, 10.599609], [0.717455, 2.047583, 11.758001], [2.837583, 8.1912, 7.001578], [-0.000116, -0.000215, 8.166956], [0.000281, -0.001635, 10.600908], [2.833256, 8.195082, 11.763313], [-0.00025, 5.733464, 7.001954], [2.126912, 6.144188, 8.165832], [2.129634, 6.145383, 10.597692], [-0.004156, 5.730763, 11.743388], [7.09367, 3.276964, 7.000161], [-0.708631, 3.685363, 8.165915], [-0.710017, 3.683005, 10.597188], [7.094699, 3.271499, 11.763475], [-3.547058, 6.962071, 7.001549], [-1.41917, 7.37123, 8.166158], [-1.422065, 7.3736, 10.598855], [-3.548349, 6.959157, 11.766878], [5.986614, 0.99075, 15.124361], [7.401695, 2.627715, 16.339779], [5.273541, 3.036887, 17.790133], [3.147001, 3.435351, 15.132171], [4.56693, 5.08462, 16.337796], [2.438596, 5.494245, 17.785412], [-2.524698, 8.365118, 15.124496], [3.856872, 1.397446, 16.340143], [1.728933, 1.80508, 17.785406], [0.31622, 5.907952, 15.145575], [1.730328, 7.543113, 16.340389], [-0.39793, 7.950364, 17.78771], [-0.411851, 2.218595, 15.132409], [1.019423, 3.854194, 16.34171], [-1.109997, 4.266277, 17.785869], [3.860538, 7.125855, 15.125478], [0.309675, 0.169423, 16.33478], [8.115168, 0.582108, 17.7864], [6.69146, 4.679746, 15.127378], [-1.818953, 6.314322, 16.338923], [5.983067, 6.723133, 17.783268]]}}, "notes_on_the_results": {"warnings": ["One barrier is too near zero for this method to settle the type of alignment."]}, "run_times": ["r²SCAN+rVV10 relaxation of a free sheet in VASP, on 9×9 k-points (4 atoms): 320 s on 16 vCPUs (AMD EPYC).", "r²SCAN and HSE06 bands of a free sheet in VASP, on 12×12 k-points, 2 runs (3 to 4 atoms): 122 to 232 s each on 16 vCPUs (AMD EPYC).", "r²SCAN bands of a free sheet with spin–orbit coupling in VASP, on 24×24 k-points, 2 runs (3 to 4 atoms): 206 to 278 s each on 16 vCPUs (AMD EPYC, Intel Xeon).", "r²SCAN+rVV10 relaxation of a free sheet in VASP, on 8×8 k-points (3 atoms): 341 s on 16 vCPUs (Intel Xeon).", "r²SCAN+rVV10 search for the stack's spacing in VASP, on 3×3 k-points (49 atoms): 1,661 s on 16 vCPUs (AMD EPYC).", "r²SCAN+rVV10 relaxation of the stack in VASP, on 3×3 k-points (49 atoms): 2,353 s on 16 vCPUs (AMD EPYC).", "r²SCAN+rVV10 energy and dipole of the stack in VASP, on 3×3 k-points (49 atoms): 2,176 s on 16 vCPUs (AMD EPYC).", "r²SCAN+rVV10 energy and dipole of the stack's lower sheet in VASP, on 3×3 k-points (28 atoms): 735 s on 16 vCPUs (AMD EPYC).", "r²SCAN+rVV10 energy and dipole of the stack's upper sheet in VASP, on 3×3 k-points (21 atoms): 550 s on 16 vCPUs (Intel Xeon)."]}